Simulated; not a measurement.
{"formula": "ScAl3", "space_group": "Pm-3m", "property": "relaxed structure and ground state", "method": {"name": "AM05", "program": "VASP 6.6.1", "in_general": "The crystal is relaxed with density functional theory in VASP, a plane-wave PAW code, using AM05, a GGA functional, with spin. DFT starts from a learned potential's guess (PET-MAD or PET-OMat) where that lies near the starting structure, and from the starting structure too where the guess goes far. A few collinear magnetic orders are tried wherever a moment survives, and the relaxation keeps the starting symmetry unless such an order lowers it. All this is at 0 K, for perfectly ordered crystals, without zero-point energy, spin–orbit coupling, a Hubbard U or long-range dispersion forces. VASP gives the energies, forces and stresses, and our own optimiser moves the atoms and the cell, with the stress corrected for the finite cutoff."}, "structure": {"cell": {"a": 4.07}, "sites": [["Sc", "1a", 0, 0, 0], ["Al", "3c", 0, 0.5, 0.5]], "relaxed_in": "AM05", "starting_structure": "a calculated one from the Materials Project", "before_relaxation": {"space_group": "Pm-3m", "cell": {"a": 4.088}, "sites": [["Sc", "1a", 0, 0, 0], ["Al", "3c", 0, 0.5, 0.5]]}}, "values": {"volume_Å3_per_atom": 16.85, "density_g_per_cm3": 3.1, "formation_energy_eV_per_atom": -0.469, "band_gap_eV": 0.0, "magnetic_order": "none"}, "notes_on_the_results": {"notes": ["Relaxed ScAl₃: space group Pm-3m, 4 atoms in the primitive cell, 16.85 Å³ per atom, 3.10 g/cm³", "Neighbours: Sc has 12 Al at 2.88 Å [cuboctahedron]. Al has 4 Sc at 2.88 Å and 8 Al at 2.88 Å [cuboctahedron].", "Formation energy: −0.469 eV per atom, from hcp Sc (space group P6_3/mmc) and fcc Al (space group Fm-3m).", "Magnetism: no moments survive from a start with parallel spins.", "Band gap (AM05): none, so it is a metal. The density of states at the Fermi level, averaged over about 0.1 eV, is 0.34 per eV per atom."]}, "run_times": {"this_calculation": ["VASP, AM05 single point (4 atoms, 5×5×5 k-mesh, spin-polarised, light settings): 13 s on 16 vCPUs (Intel Xeon).", "The learned potential PET-OMat, finite-difference Hessian to precondition DFT's relaxation, 2 runs (4 atoms): 11 to 13 s each on 4 vCPUs (AMD EPYC).", "VASP, AM05 relaxation, 2 runs (4 atoms): 16 s (250 k-points, 2 steps) and 47 s (13×13×13 k-mesh, 3 steps) on 16 vCPUs (Intel Xeon).", "VASP, AM05 single point with band energies (4 atoms, 686 k-points, bands at 78 k-points): 11 s on 16 vCPUs (AMD EPYC).", "Together these used 25 vCPU-minutes."]}}